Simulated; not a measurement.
{"formula": "SrBi2Nb2O9", "space_group": "Cmc2_1", "property": "an insulator's quasiparticle gap, as photoemission measures it", "method": {"name": "G₀W₀, starting from the crystal as relaxed in r²SCAN", "program": "dft", "settings": {"start": "PBE"}, "as_run": ["G₀W₀ from PBE, by the DFT code, on the structure that r²SCAN relaxed in the DFT code, with the screening's full dependence on frequency and without spin–orbit coupling or phonons."], "by_quantity": ["band gap, least direct gap: G₀W₀ from PBE"], "in_general": "One step of many-body perturbation theory corrects a starting functional's band edges for screened exchange and correlation. Excitons, phonons and spin–orbit coupling, which usually lower absorption edges, are left out. Started from r²SCAN it averaged 0.1 eV above 24 simple solids' measured gaps, and started from HSE06 0.3, scattering by 0.2. From r²SCAN, shallow filled d levels left gaps too narrow, by 1.4 eV in CuCl and 0.5 in ZnO, probably partly because our basis is incomplete. The DFT code calculates the quasiparticle levels. Our own scripts extrapolate them in plane waves and k-points, interpolate the corrections onto the crystal's denser bands, and for heavy atoms may estimate spin–orbit coupling from its effect in r²SCAN.", "caveats": ["One step of GW depends on its start. From PBE it usually leaves gaps too narrow, most with shallow filled d levels, or where it more than doubles PBE's gap."]}, "notes": ["G₀W₀ from PBE, by the DFT code, on the structure that r²SCAN relaxed in the DFT code, with the screening's full dependence on frequency and without spin–orbit coupling or phonons."], "caution": "Some of these results are doubtful; see the notes after them.", "structure": {"cell": {"a": 24.981, "b": 5.573, "c": 5.591}, "sites": [["Sr", "4a", 0, 0.25, 0], ["Bi", "8b", 0.1998, 0.2188, 0.078], ["Nb", "8b", 0.0835, 0.2504, 0.4966], ["O", "4a", 0, 0.297, 0.4636], ["O", "8b", 0.0675, 0.0188, 0.7378], ["O", "8b", 0.0847, 0.4754, 0.1987], ["O", "8b", 0.1567, 0.1833, 0.4613], ["O", "8b", 0.2501, 0.479, 0.2829]], "relaxed_in": "r²SCAN", "starting_structure": "a calculated one from the Materials Project"}, "values": {"band_gap_by_G₀W₀_from_PBE_in_eV": 3.91, "least_direct_gap_by_G₀W₀_from_PBE_in_eV": 3.93, "excess_of_the_least_direct_gap_over_the_band_gap_by_G₀W₀_from_PBE_in_eV": 0.01}, "notes_on_the_results": {"notes": ["Band gap by G₀W₀: 3.91 eV, indirect, from the zone-boundary point k = (1, 0, 0) to Γ. At their nearest, the two edges' k-points lie 0.25 Å⁻¹ apart. The least direct gap is 3.93 eV, at the zone-boundary point k = (1, 0, 0). Other k-points, in another valley or along a flat band, lie so near an edge in energy that whether the gap is direct is too close to tell. Taken at face value, the valence band is 0.04 eV lower at the zone-boundary point k = (0.5, 0.5, 0.5) than at the zone-boundary point k = (1, 0, 0), and the conduction band is 0.01 eV higher at the zone-boundary point k = (1, 0, 0) than at Γ. In r²SCAN the conduction-band bottom is at the zone-boundary point k = (1, 0, 0), where G₀W₀'s band is too near its own bottom to tell which is lower. Here k is in the reciprocal axes of the conventional cell.", "In PBE, G₀W₀'s two edge states lie 2.48 eV apart. With bare exact exchange in place of PBE's exchange and correlation they would lie 12.2 eV apart, so screening takes back 8.3 eV. The quasiparticles' weights Z are 0.74 at the top and 0.78 at the bottom.", "Convergence: 20 k-points, with the screening and the empty bands cut off at 100 eV, give an unconverged 3.71 eV. Extrapolating the mesh, from 9 and 20 points, changes that by 0.00 eV. Extrapolating the basis, by runs with harder PAW files and cutoffs of up to 260 eV on a coarser mesh, and by a remainder that is fitted to higher cutoffs in small cells, changes it by +0.20 eV. An edge lies between the mesh's points, where the correction is interpolated. The numerical error is about ±0.07 eV, mostly from the basis.", "Spin–orbit coupling changes r²SCAN's gap by under 0.02 eV."], "on_the_method": {"caveats": ["An edge lies between the mesh's points, where the correction is interpolated. The numerical error is about ±0.07 eV, mostly from the basis."], "uncertainty_of_the_calculation": {"band gap": "0.07 eV"}}}, "run_times": {"this_calculation": ["G₀W₀@PBE quasiparticle energies with their ground state, 3 runs (28 atoms): from 6.1 min (9 k-points, 1,004 bands, 100 eV screening cutoff) to 22 min (20 k-points, 1,004 bands, 100 eV screening cutoff) on 16 vCPUs, summing to 40 min.", "G₀W₀@PBE quasiparticle energies with their ground state, 2 runs (28 atoms, 4 k-points): 3.5 min (1,004 bands, 100 eV screening cutoff) and 7.5 min (1,087 bands, 105 eV screening cutoff) on 4 vCPUs (AMD EPYC).", "G₀W₀@PBE quasiparticle energies with their ground state (28 atoms, 4 k-points, 3,840 bands, 260 eV screening cutoff): 22 min on 60 vCPUs (AMD EPYC).", "r²SCAN single point with band energies, 2 runs (28 atoms, 36 k-points): 16 s (bands at 1 k-point) and 17 s (bands at 3 k-points) on 4 vCPUs (AMD EPYC).", "r²SCAN+SOC single point with band energies (28 atoms, 36 k-points, with a search for the band edges over many further k-points): 57 s on 16 vCPUs (Intel Xeon).", "Together these used 34 vCPU-hours."]}}